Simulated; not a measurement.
{"formula": "Tb2O3", "space_group": "Ia-3", "property": "electric field gradients and quadrupole couplings", "method": {"name": "r²SCAN", "program": "our DFT code", "known_error": "In our tests on 74 crystals, 83 quadrupole couplings of various elements lay typically 10% from the measured ones, and within 25% four times in five, though small ones can be far off."}, "notes": ["The gradients are for atoms at rest. Vzz is the tensor's principal value of largest size. A coupling is the size of eQVzz/h, for the isotope's tabulated quadrupole moment Q (Stone, IAEA, INDC(NDS)-0833, 2021). A site's number counts its element's sites in the structure's order.", "Any hyperfine field from the 4f moments of Tb is left out.", "The remaining notes are on the crystal's structure and ground state.", "Tb is calculated as trivalent, with its 4f electrons held in the core, so their moment and levels are left out. Its PAW file is pslibrary's, regenerated with an added f projector that was set by agreement with VASP.", "Tb's filled 4f level can really lie above the anions' bands, and narrow the gap greatly.", "The gap in r²SCAN is usually too narrow, unless a real 4f level lies inside it."], "caution": "The crystal's structure or ground state is in some doubt; see the notes after the results.", "structure": {"cell": {"a": 10.676}, "sites": [["Tb", "8a", 0, 0, 0], ["Tb", "24d", 0.2822, 0, 0.25], ["O", "48e", 0.0989, 0.141, 0.6294]], "relaxed_in": "r²SCAN", "starting_structure": "a calculated one from the Materials Project"}, "values": {"sites": {"Tb1": {"Vzz_1e21_V_per_m2": null}, "Tb2": {"Vzz_1e21_V_per_m2": null}, "O": {"Vzz_1e21_V_per_m2": 1.38, "asymmetry": 0.61, "Vzz_axis": "at 75° to its shortest bond (to Tb)", "isotope": "17O", "quadrupole_coupling_size_MHz": 0.856, "highest_NQR_line_MHz": 0.242}}}, "ground_state": {"method": "r²SCAN", "program": "our DFT code", "energy_above_hull_meV_per_atom": 0, "magnetic_order_without_4f_moments": "none"}, "notes_on_the_results": {"notes": ["In 10²¹ V/m², Vzz comes out as +25.4 (asymmetry 0.00) at Tb1 and −13.0 (asymmetry 0.38) at Tb2. That isn't given as a value, since the 4f electrons are frozen as a round shell, which leaves out their own gradient.", "By Löwdin's projections, O's p orbital along the axis of Vzz holds 1.66 electrons, and the two across it 1.68 each on average. These counts move charge from anions to cations, so they compare only between sites with like neighbours, and to about 0.03 electron. In our tests an imbalance of under 0.2 electron followed the gradient poorly.", "The remaining notes are on the crystal's structure and ground state.", "Only estimates put some other structures of this formula higher, so one may still be lower. They rest partly on a stored DFT result in VASP's r²SCAN+rVV10, shifted by a fit to the scale of our DFT code's r²SCAN, and partly on a structure that a learned potential relaxed, and DFT didn't."]}, "run_times": {"this_property": ["Our DFT code, r²SCAN single point with electric field gradients (40 atoms, 4×4×4 k-mesh): 10 s on 16 vCPUs (AMD EPYC).", "Our DFT code, r²SCAN single point (40 atoms, 4×4×4 k-mesh): 21 s on 16 vCPUs (AMD EPYC).", "Together these used 8.3 vCPU-minutes."]}}